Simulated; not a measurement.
{"subject": "2H-MoS₂ with F on 2.08% of the S sites (7.7×10²⁰ cm⁻³)", "series": ["Dopants on 2.08% of the S sites of 2H-MoS₂ (7.7×10²⁰ cm⁻³)", "F on S in 2H-MoS₂"], "host": {"name": "2H-MoS₂", "space_group": "P6_3/mmc", "conventional_vectors_ang": {"a": [3.173, 0.0, 0.0], "b": [-1.587, 2.748, 0.0], "c": [0.0, 0.0, 12.436]}, "about": "Its lattice was relaxed beforehand in our DFT code, with r²SCAN+rVV10. It's the bulk layered crystal, and not a monolayer. Where the cell has several layers, only one holds a dopant.", "conduction_edge_at": "0.53 of the way from Γ to K", "valence_edge_at": "Γ"}, "cell": {"about": "One neutral dopant in a periodic cell with the undoped lattice, so the dopants form an ordered array, all of them substitutional, with no pairs, clusters or compensating defects. It doesn't show whether so much can be dissolved, or how much of it would be active in a real sample. In particular, one neutral dopant can't form a negative DX centre by taking another's electron.", "formula": "Mo24S47F", "nearest_dopants_apart_ang": 11.0, "vectors_ang": [[0.0, 10.992, 0.0], [-9.52, 5.496, 0.0], [0.0, 0.0, 12.436]]}, "structure": {"method": "r²SCAN+rVV10 in VASP 6.6.1 (our patched build), on a k-mesh of 3×3×3, through Γ, with our own optimiser. PBEsol first relaxed 6 starts with no symmetry in a cell of 72 atoms: the dopant on its site, with its neighbours moved out or in, with a bond broken in either of two ways, and shaken. r²SCAN+rVV10 then relaxed the lowest few there, each with the symmetry that it nearly had, and the best once more with no symmetry and a bond stretched. A form with less symmetry is taken only if it's lower by about 0.03 eV. In r²SCAN+rVV10, a dopant whose valence differs from the replaced atom's began with a moment, and unless one is given lost it, or was lower without it. A hybrid's own relaxation, which wasn't run, might trap a carrier that this leaves free.", "site": "S site, beside 3 Mo", "point_group": "m", "keeps_the_site's_symmetry": false, "dopant's_move_ang": 0.34, "bonds_ang": ["Mo 2.154", "Mo 2.154", "Mo 2.623"], "moment_bohr_magnetons": 1.0, "the_replaced_atom's_bonds_ang": ["Mo 2.405", "Mo 2.405", "Mo 2.405"], "atoms_near_the_dopant_ang": ["F 0.000 0.000 0.000", "Mo 0.215 1.683 1.328", "Mo -1.350 -1.027 1.328", "Mo 1.887 -1.089 1.460", "S 0.246 -0.142 2.885", "S -1.352 2.606 -0.227", "S -2.933 -0.132 -0.227", "S 1.801 2.578 -0.228", "S -1.333 -2.849 -0.228", "S 3.359 -0.155 -0.191", "S 1.814 -2.832 -0.191", "Mo -2.928 1.690 1.342", "S 0.225 1.697 -3.313", "S -1.357 -1.043 -3.313", "S 1.808 -1.044 -3.313", "Mo 3.391 1.688 1.338", "Mo 0.233 -3.780 1.338", "S -1.330 2.618 2.889", "S -2.933 -0.157 2.889"], "other_forms": [{"energy_over_it_eV": 0.22, "site": "S site, beside 3 Mo", "point_group": "3m", "keeps_the_site's_symmetry": true, "dopant's_move_ang": 0.25, "bonds_ang": ["Mo 2.261", "Mo 2.261", "Mo 2.261"], "moment_bohr_magnetons": 0.94}], "notes": ["Another site or form lies close, and the other methods might prefer it."]}, "lattice_strain": {"method": "r²SCAN+rVV10 in VASP 6.6.1 (our patched build): the doped cell's stress, less the undoped cell's and corrected for the plane waves' cutoff and the forces left on its atoms, over the host's stiffness. This is the strain that would free the cell, to first order, averaged over the dopant's orientations. It includes the free carriers' own effect. The bands below are at the undoped lattice, and the gap's further change is the undoped host's under this strain, in r²SCAN+rVV10.", "known_error": "Against measured lattices, for 17 dopants in Si, Ge, diamond, GaAs, GaSb and two oxides, the median error in the strain over the dopants' density was 0.25 Å³, or 9%, with every sign right, which passed our check. In those oxides, Nb's in SrTiO₃ was 1% too large, and Sn's in In₂O₃ 37% too small. It has no layered host.", "mean_linear_strain_percent": -0.088, "by_axis_percent": {"across c": -0.087, "along c": -0.09}, "linear_strain_over_the_dopants'_density_ang3": -1.14, "gap's_further_change_eV": -0.003}, "bands": {"method": "Each method is a self-consistent run in VASP 6.6.1 (our patched build) on the structure above, with a Gaussian smearing of 0.08 eV and no spin–orbit coupling. Our own script unfolds its orbitals by projecting them on the host's Bloch states. A doped cell's band edge is where most of the weight of the host's edge state has gone, so the dopant's own states may lie in the gap beyond it. Where the dopant splits degenerate states, an edge or valley is the mean of those that fold onto one k-point of the cell. Changes are from the same cell with no dopant, and an edge's own shift is against the mean potential at the cores of the host's atoms beyond the dopant's neighbours. A share on an atom is that of the weight within all the atoms' spheres. Carriers count as free where over half of their orbital (or 35%, if that gives a whole number of them) lies on the host's few states nearest the edge, or nearly all on its nearest dozen, and the edge itself holds some. Two filled orbitals that share one such state evenly count as one. The plane waves reach 430 eV, with the PAW files F, Mo_sv and S_GW. Levels are from the doped cell's valence edge, and their ranges are over the k-points that were run. The dopant's own are the states with over a quarter of their weight on it, within the energies that were looked at.", "known_error": "Which of a dopant's carriers are bound, and its own levels, weren't checked against measurements, and one dopant in a cell can't be a mixture of charge states. Mo on 6.25% of In₂O₃'s In sites has no free electrons here in HSE06, though measured Mo-doped films have 2 to 5×10²⁰ cm⁻³. In our tests on F in ZnO and Al in Si, a cutoff of 620 eV with finer grids moved the meta-GGAs' change of gap, Fermi level and mass by at most 1%. For Al in 54 atoms of Si, a finer k-mesh moved HSE06's by 3%, 1% and under 1%. The array's shape matters. For 147 dopants in two shapes of cell, scaled to one concentration, r²SCAN's change of gap differed by a median of 0.012 eV (28% of it), and for one in ten by over 0.04 eV, or more than its own size. ", "r²SCAN, a meta-GGA": {"k_mesh": "3×3×3, through Γ", "spin": "It was started with a moment, and the array's moments are all parallel. An edge's level is the two spins' mean.", "outcome": "It gives no free carriers.", "moment_bohr_magnetons": {"cell": 1.0, "in_the_dopant's_sphere": 0.05, "in_its_neighbours'": 0.83}, "undoped_gap_eV": 1.03, "gap_change_eV": 0.009, "conduction_edge": {"shift_eV": -0.003, "weight_kept_percent": 87, "on_the_dopant_percent": 0.7, "split_in_the_majority_spin_between": [{"shift_eV": -0.089, "weight_percent": 23}, {"shift_eV": 0.013, "weight_percent": 62}, {"shift_eV": 0.166, "weight_percent": 8}], "minority_spin_over_majority_eV": -0.015}, "valence_edge": {"shift_eV": -0.012, "weight_kept_percent": 97, "on_the_dopant_percent": 0.3, "minority_spin_over_majority_eV": 0.016}, "gap_between_the_cell's_filled_and_empty_bands_at_the_k_points_run_eV": 0.628, "next_valleys": [{"band": "conduction", "at": "K", "from_the_edge_when_undoped_eV": 0.065, "change_eV": -0.002}], "impurity_bands_in_the_gap": [{"spin": "majority", "mean_eV": 0.27, "range_eV": [0.22, 0.29], "filled_percent": 100, "on_the_dopant_percent": 6, "on_its_neighbours_percent": 63, "can_hold_electrons": 1}], "energies_looked_at_eV": [-1.2, 2.0], "notes": ["The cell's own gap is narrower than that between these edges, since other states lie between them."]}, "TASK, a meta-GGA made for band gaps": {"k_mesh": "3×3×3, through Γ", "spin": "It was started with a moment, and the array's moments are all parallel. An edge's level is the two spins' mean.", "outcome": "It gives no free carriers.", "moment_bohr_magnetons": {"cell": 1.0, "in_the_dopant's_sphere": 0.04, "in_its_neighbours'": 0.95}, "undoped_gap_eV": 1.226, "gap_change_eV": 0.02, "conduction_edge": {"shift_eV": 0.006, "weight_kept_percent": 82, "on_the_dopant_percent": 0.5, "split_in_the_majority_spin_between": [{"shift_eV": -0.151, "weight_percent": 8}, {"shift_eV": -0.004, "weight_percent": 73}, {"shift_eV": 0.139, "weight_percent": 9}], "minority_spin_over_majority_eV": -0.011}, "valence_edge": {"shift_eV": -0.014, "weight_kept_percent": 97, "on_the_dopant_percent": 0.2, "minority_spin_over_majority_eV": 0.021}, "gap_between_the_cell's_filled_and_empty_bands_at_the_k_points_run_eV": 0.635, "next_valleys": [{"band": "conduction", "at": "K", "from_the_edge_when_undoped_eV": -0.071, "change_eV": -0.039}], "impurity_bands_in_the_gap": [{"spin": "majority", "mean_eV": 0.35, "range_eV": [0.31, 0.37], "filled_percent": 100, "on_the_dopant_percent": 5, "on_its_neighbours_percent": 64, "can_hold_electrons": 1}], "energies_looked_at_eV": [-1.1, 2.2], "notes": ["The cell's own gap is narrower than that between these edges, since other states lie between them.", "In this method the undoped conduction band has another state 0.07 eV further into the gap than the edge that is followed, and so a narrower gap than is given."]}, "LAK, a meta-GGA made for gaps and bonding": {"k_mesh": "3×3×3, through Γ", "spin": "It was started with a moment, and the array's moments are all parallel. An edge's level is the two spins' mean.", "outcome": "It gives no free carriers.", "moment_bohr_magnetons": {"cell": 1.0, "in_the_dopant's_sphere": 0.05, "in_its_neighbours'": 0.92}, "undoped_gap_eV": 1.08, "gap_change_eV": 0.017, "conduction_edge": {"shift_eV": 0.003, "weight_kept_percent": 81, "on_the_dopant_percent": 0.5, "split_in_the_minority_spin_between": [{"shift_eV": -0.091, "weight_percent": 16}, {"shift_eV": 0.009, "weight_percent": 79}], "minority_spin_over_majority_eV": 0.004}, "valence_edge": {"shift_eV": -0.014, "weight_kept_percent": 97, "on_the_dopant_percent": 0.3, "minority_spin_over_majority_eV": 0.018}, "gap_between_the_cell's_filled_and_empty_bands_at_the_k_points_run_eV": 0.742, "next_valleys": [{"band": "conduction", "at": "K", "from_the_edge_when_undoped_eV": 0.04, "change_eV": -0.02}], "impurity_bands_in_the_gap": [{"spin": "majority", "mean_eV": 0.19, "range_eV": [0.15, 0.21], "filled_percent": 100, "on_the_dopant_percent": 5, "on_its_neighbours_percent": 62, "can_hold_electrons": 1}], "energies_looked_at_eV": [-1.2, 2.1], "notes": ["The cell's own gap is narrower than that between these edges, since other states lie between them."]}, "no_result": {"HSE06": "It wasn't run in this cell."}, "agreement": "The methods agree on the number of free carriers. At the undoped lattice the gap changes by no more than 0.01 eV in r²SCAN, and widens in TASK and LAK."}, "run_times": ["PBEsol relaxation of a doped cell in VASP, 6 runs (72 atoms): 535 to 1,320 s each on 8 vCPUs (AMD EPYC, Intel Xeon).", "r²SCAN+rVV10 relaxation of a doped cell in VASP, 3 runs (72 atoms): 2,176 to 3,277 s each on 32 vCPUs (AMD EPYC, Intel Xeon).", "r²SCAN bands of the doped cell in VASP (72 atoms): 1,541 s on 32 vCPUs (AMD EPYC).", "r²SCAN bands of the undoped cell in VASP (72 atoms): 715 s on 32 vCPUs (AMD EPYC).", "TASK bands of the doped cell in VASP (72 atoms): 1,642 s on 32 vCPUs (AMD EPYC).", "TASK bands of the undoped cell in VASP (72 atoms): 921 s on 32 vCPUs (Intel Xeon).", "LAK bands of the doped cell in VASP (72 atoms): 4,806 s on 32 vCPUs (AMD EPYC).", "LAK bands of the undoped cell in VASP (72 atoms): 713 s on 32 vCPUs (Intel Xeon).", "r²SCAN+rVV10 stress of the doped cell in VASP (72 atoms): 3,150 s on 32 vCPUs (Intel Xeon).", "r²SCAN+rVV10 stress of the undoped cell in VASP (72 atoms): 1,095 s on 32 vCPUs (AMD EPYC)."]}